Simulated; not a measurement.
{"material": "amorphous Si₀.₆Pr₀.₄O₁.₈ on GaN", "family": "amorphous insulators on GaN and silicon carbide", "design": {"channel": "GaN", "host": "Si", "guest": "Pr", "share": 0.4, "nitrogen": 0}, "what": "one periodic stack of amorphous Si₀.₆Pr₀.₄O₁.₈ and GaN(0001), with two interfaces", "formula": "Ga120Pr16H18N120O81Si24", "method": "Quenched from the melt with the learned potential PET-MAD, and partly relaxed in r²SCAN (our DFT code) with the channel's inner planes held. The barriers use this stack's line-up, HSE06 edges for the channel, and dielectric-dependent PBE0 edges for the vibrating glass. The channel is two mirrored halves, whose backs are capped with hydrogen and face each other across a gap.", "check_against_measurements": {"summary": "Barriers for holes were compared with 18 photoemission values from three groups, mostly of simple oxides on GaN. A change of insulator within one group's values was 0.63 eV off, against 1.03 eV for predicting no change, but among the metal oxides alone it was hardly better than predicting no change. Barriers for electrons failed the same check (1.6 eV off, no better than no change), and oxynitrides, the interface's own dipole and the other properties are unchecked.", "properties": {"barrier for holes": {"bar": "missed, with an error in a change of 0.63 eV, where 0.5 was allowed and predicting no change gives 1.03", "least_change_taken_as_resolved": "0.65 eV"}}, "failed": {"barrier for electrons": "an error in a change of 1.63 eV, against a bar of 0.50 and 1.60 for predicting no change"}}, "known_limit": "Against 12 measured cases on GaN and SiC, ten of this method's conduction edges were within about 0.8 eV, as often high as low. MgO's was about 3 eV too low, and that of an oxide of Al and Ti 1.5 eV too high. So a change in the barrier for electrons between insulators was no better than predicting none. Where our DFT code holds a lanthanide's 4f shell in the core, it uses pslibrary's PAW files with an added f projector. That projector was set by agreement with VASP, so a repeat in VASP isn't wholly independent.", "caveats": ["The learned potential treated Pr as La. DFT has Pr with its 4f shell in the core, so the edges leave out any 4f levels.", "By our own rule, a cell is partly crystallised if its cations' strongest Bragg peak is over half a perfect crystal's. Glassy ones have 0.15 to 0.4 of it, and some lie between.", "The hybrid's gaps of these glasses can miss those of real films by about 2 eV either way. Silica's is 9.9 eV against a measured 8.9 (Afanas'ev and Stesmans, 2000), and MgO's barriers on GaN are 2.3 eV for holes and 0.1 for electrons, against a measured 1.2 and 2.8 (Supardan and colleagues, 2019)."], "against_photoemission": "This very pair wasn't compared. In the check's SiO₂ on GaN, the barrier for holes is within 0.1 eV of the median of 2 series of measurements (whose values span 1.2 eV). This design may miss by another amount.", "quench_ps": 13.8, "partly_crystallised": false, "strongest_bragg_peak_of_the_cations": 0.247, "barriers_ev": {"electrons": 3.383, "holes": 0.658}, "r2scan_gap_at_one_k_point_ev": 1.389, "largest_force_left_ev_angstrom": 0.146, "structure_from_learned_potential": {"lattice_angstrom": [[9.567, 5.524, 0.0], [-9.567, 5.524, 0.0], [0.0, 0.0, 46.808]], "sites_fractional": [["Ga", 0.9984, 0.5013, 0.5961], ["Ga", 0.1645, 0.8334, 0.5981], ["Ga", 0.0001, 0.0014, 0.6004], ["Ga", 0.1656, 0.3342, 0.5987], ["Ga", 0.3274, 0.6643, 0.594], ["Ga", 0.3303, 0.1643, 0.5998], ["Ga", 0.5004, 0.5084, 0.6021], ["Ga", 0.673, 0.8368, 0.5969], ["Ga", 0.5048, 0.9954, 0.6034], ["Ga", 0.652, 0.3261, 0.6017], ["Ga", 0.833, 0.6683, 0.5987], ["Ga", 0.8324, 0.1728, 0.5993], ["N", 0.161, 0.6667, 0.5827], ["N", 0.3377, 0.999, 0.5873], ["N", 0.1647, 0.1658, 0.5865], ["N", 0.3319, 0.4976, 0.5853], ["N", 0.5015, 0.8313, 0.5853], ["N", 0.4942, 0.3367, 0.5868], ["N", 0.6673, 0.667, 0.5847], ["N", 0.8376, 0.0088, 0.5858], ["N", 0.6629, 0.1672, 0.5869], ["N", 0.8252, 0.4948, 0.5879], ["N", 0.999, 0.8361, 0.5853], ["N", 0.9998, 0.3354, 0.5845], ["Ga", 0.1656, 0.6669, 0.5421], ["Ga", 0.335, 0.0001, 0.5448], ["Ga", 0.1664, 0.1661, 0.5442], ["Ga", 0.3339, 0.4987, 0.5436], ["Ga", 0.5011, 0.8346, 0.5436], ["Ga", 0.4993, 0.3343, 0.5448], ["Ga", 0.666, 0.6659, 0.5436], ["Ga", 0.8348, 0.0018, 0.5438], ["Ga", 0.6656, 0.1666, 0.5447], ["Ga", 0.831, 0.4988, 0.5443], ["Ga", 0.9998, 0.834, 0.5437], ["Ga", 0.0001, 0.3331, 0.5432], ["N", 0.0, 0.5, 0.5303], ["N", 0.1667, 0.8333, 0.5303], ["N", 0.0, 0.0, 0.5303], ["N", 0.1667, 0.3333, 0.5303], ["N", 0.3333, 0.6667, 0.5303], ["N", 0.3333, 0.1667, 0.5303], ["N", 0.5, 0.5, 0.5303], ["N", 0.6667, 0.8333, 0.5303], ["N", 0.5, 0.0, 0.5303], ["N", 0.6667, 0.3333, 0.5303], ["N", 0.8333, 0.6667, 0.5303], ["N", 0.8333, 0.1667, 0.5303], ["Ga", 0.0, 0.5, 0.4884], ["Ga", 0.1667, 0.8333, 0.4884], ["Ga", 0.0, 0.0, 0.4884], ["Ga", 0.1667, 0.3333, 0.4884], ["Ga", 0.3333, 0.6667, 0.4884], ["Ga", 0.3333, 0.1667, 0.4884], ["Ga", 0.5, 0.5, 0.4884], ["Ga", 0.6667, 0.8333, 0.4884], ["Ga", 0.5, 0.0, 0.4884], ["Ga", 0.6667, 0.3333, 0.4884], ["Ga", 0.8333, 0.6667, 0.4884], ["Ga", 0.8333, 0.1667, 0.4884], ["N", 0.1667, 0.6667, 0.4748], ["N", 0.3333, 1.0, 0.4748], ["N", 0.1667, 0.1667, 0.4748], ["N", 0.3333, 0.5, 0.4748], ["N", 0.5, 0.8333, 0.4748], ["N", 0.5, 0.3333, 0.4748], ["N", 0.6667, 0.6667, 0.4748], ["N", 0.8333, 1.0, 0.4748], ["N", 0.6667, 0.1667, 0.4748], ["N", 0.8333, 0.5, 0.4748], ["N", 0.0, 0.8333, 0.4748], ["N", 1.0, 0.3333, 0.4748], ["Ga", 0.1667, 0.6667, 0.433], ["Ga", 0.3333, 1.0, 0.433], ["Ga", 0.1667, 0.1667, 0.433], ["Ga", 0.3333, 0.5, 0.433], ["Ga", 0.5, 0.8333, 0.433], ["Ga", 0.5, 0.3333, 0.433], ["Ga", 0.6667, 0.6667, 0.433], ["Ga", 0.8333, 1.0, 0.433], ["Ga", 0.6667, 0.1667, 0.433], ["Ga", 0.8333, 0.5, 0.433], ["Ga", 0.0, 0.8333, 0.433], ["Ga", 1.0, 0.3333, 0.433], ["N", 0.0, 0.5, 0.4193], ["N", 0.1667, 0.8333, 0.4193], ["N", 0.0, 0.0, 0.4193], ["N", 0.1667, 0.3333, 0.4193], ["N", 0.3333, 0.6667, 0.4193], ["N", 0.3333, 0.1667, 0.4193], ["N", 0.5, 0.5, 0.4193], ["N", 0.6667, 0.8333, 0.4193], ["N", 0.5, 0.0, 0.4193], ["N", 0.6667, 0.3333, 0.4193], ["N", 0.8333, 0.6667, 0.4193], ["N", 0.8333, 0.1667, 0.4193], ["Ga", 0.0, 0.5, 0.3775], ["Ga", 0.1667, 0.8333, 0.3775], ["Ga", 0.0, 0.0, 0.3775], ["Ga", 0.1667, 0.3333, 0.3775], ["Ga", 0.3333, 0.6667, 0.3775], ["Ga", 0.3333, 0.1667, 0.3775], ["Ga", 0.5, 0.5, 0.3775], ["Ga", 0.6667, 0.8333, 0.3775], ["Ga", 0.5, 0.0, 0.3775], ["Ga", 0.6667, 0.3333, 0.3775], ["Ga", 0.8333, 0.6667, 0.3775], ["Ga", 0.8333, 0.1667, 0.3775], ["N", 0.1667, 0.6667, 0.3638], ["N", 0.3333, 1.0, 0.3638], ["N", 0.1667, 0.1667, 0.3638], ["N", 0.3333, 0.5, 0.3638], ["N", 0.5, 0.8333, 0.3638], ["N", 0.5, 0.3333, 0.3638], ["N", 0.6667, 0.6667, 0.3638], ["N", 0.8333, 1.0, 0.3638], ["N", 0.6667, 0.1667, 0.3638], ["N", 0.8333, 0.5, 0.3638], ["N", 0.0, 0.8333, 0.3638], ["N", 1.0, 0.3333, 0.3638], ["H", 0.3333, 1.0, 0.342], ["H", 0.1667, 0.1667, 0.342], ["H", 0.3333, 0.5, 0.342], ["H", 0.5, 0.8333, 0.342], ["H", 0.6667, 0.6667, 0.342], ["H", 0.6667, 0.1667, 0.342], ["H", 0.8333, 0.5, 0.342], ["H", 0.0, 0.8333, 0.342], ["H", 1.0, 0.3333, 0.342], ["Ga", 0.0047, 0.4986, 0.0009], ["Ga", 0.1709, 0.8341, 0.0006], ["Ga", 0.9959, 0.991, 0.9991], ["Ga", 0.1645, 0.3255, 0.9992], ["Ga", 0.3328, 0.6625, 0.0013], ["Ga", 0.34, 0.166, 0.0005], ["Ga", 0.4983, 0.4939, 0.998], ["Ga", 0.6767, 0.8353, 0.005], ["Ga", 0.5021, 0.0012, 0.0056], ["Ga", 0.6709, 0.3369, 0.0024], ["Ga", 0.842, 0.6642, 0.0007], ["Ga", 0.8342, 0.1663, 0.9998], ["N", 0.169, 0.6672, 0.0145], ["N", 0.3371, 0.9994, 0.0153], ["N", 0.1667, 0.1581, 0.0123], ["N", 0.333, 0.4947, 0.0131], ["N", 0.505, 0.8327, 0.0126], ["N", 0.5033, 0.3359, 0.0148], ["N", 0.6689, 0.6633, 0.0119], ["N", 0.8373, 0.0028, 0.0149], ["N", 0.6681, 0.1668, 0.0145], ["N", 0.8392, 0.4988, 0.0147], ["N", 0.0042, 0.832, 0.0146], ["N", 0.0004, 0.3299, 0.0138], ["Ga", 0.1662, 0.6669, 0.0558], ["Ga", 0.3324, 0.0001, 0.0566], ["Ga", 0.1664, 0.1652, 0.0547], ["Ga", 0.3331, 0.498, 0.055], ["Ga", 0.4997, 0.8323, 0.0565], ["Ga", 0.5001, 0.3339, 0.0558], ["Ga", 0.6666, 0.6641, 0.0554], ["Ga", 0.8356, 0.0019, 0.0563], ["Ga", 0.6682, 0.1679, 0.0564], ["Ga", 0.8348, 0.5002, 0.0561], ["Ga", 0.0009, 0.8338, 0.0557], ["Ga", 0.0005, 0.3331, 0.0554], ["N", 0.0, 0.5, 0.0692], ["N", 0.1667, 0.8333, 0.0692], ["N", 0.0, 0.0, 0.0692], ["N", 0.1667, 0.3333, 0.0692], ["N", 0.3333, 0.6667, 0.0692], ["N", 0.3333, 0.1667, 0.0692], ["N", 0.5, 0.5, 0.0692], ["N", 0.6667, 0.8333, 0.0692], ["N", 0.5, 0.0, 0.0692], ["N", 0.6667, 0.3333, 0.0692], ["N", 0.8333, 0.6667, 0.0692], ["N", 0.8333, 0.1667, 0.0692], ["Ga", 0.0, 0.5, 0.111], ["Ga", 0.1667, 0.8333, 0.111], ["Ga", 0.0, 0.0, 0.111], ["Ga", 0.1667, 0.3333, 0.111], ["Ga", 0.3333, 0.6667, 0.111], ["Ga", 0.3333, 0.1667, 0.111], ["Ga", 0.5, 0.5, 0.111], ["Ga", 0.6667, 0.8333, 0.111], ["Ga", 0.5, 0.0, 0.111], ["Ga", 0.6667, 0.3333, 0.111], ["Ga", 0.8333, 0.6667, 0.111], ["Ga", 0.8333, 0.1667, 0.111], ["N", 0.1667, 0.6667, 0.1246], ["N", 0.3333, 1.0, 0.1246], ["N", 0.1667, 0.1667, 0.1246], ["N", 0.3333, 0.5, 0.1246], ["N", 0.5, 0.8333, 0.1246], ["N", 0.5, 0.3333, 0.1246], ["N", 0.6667, 0.6667, 0.1246], ["N", 0.8333, 1.0, 0.1246], ["N", 0.6667, 0.1667, 0.1246], ["N", 0.8333, 0.5, 0.1246], ["N", 0.0, 0.8333, 0.1246], ["N", 1.0, 0.3333, 0.1246], ["Ga", 0.1667, 0.6667, 0.1665], ["Ga", 0.3333, 1.0, 0.1665], ["Ga", 0.1667, 0.1667, 0.1665], ["Ga", 0.3333, 0.5, 0.1665], ["Ga", 0.5, 0.8333, 0.1665], ["Ga", 0.5, 0.3333, 0.1665], ["Ga", 0.6667, 0.6667, 0.1665], ["Ga", 0.8333, 1.0, 0.1665], ["Ga", 0.6667, 0.1667, 0.1665], ["Ga", 0.8333, 0.5, 0.1665], ["Ga", 0.0, 0.8333, 0.1665], ["Ga", 1.0, 0.3333, 0.1665], ["N", 0.0, 0.5, 0.1801], ["N", 0.1667, 0.8333, 0.1801], ["N", 0.0, 0.0, 0.1801], ["N", 0.1667, 0.3333, 0.1801], ["N", 0.3333, 0.6667, 0.1801], ["N", 0.3333, 0.1667, 0.1801], ["N", 0.5, 0.5, 0.1801], ["N", 0.6667, 0.8333, 0.1801], ["N", 0.5, 0.0, 0.1801], ["N", 0.6667, 0.3333, 0.1801], ["N", 0.8333, 0.6667, 0.1801], ["N", 0.8333, 0.1667, 0.1801], ["Ga", 0.0, 0.5, 0.2219], ["Ga", 0.1667, 0.8333, 0.2219], ["Ga", 0.0, 0.0, 0.2219], ["Ga", 0.1667, 0.3333, 0.2219], ["Ga", 0.3333, 0.6667, 0.2219], ["Ga", 0.3333, 0.1667, 0.2219], ["Ga", 0.5, 0.5, 0.2219], ["Ga", 0.6667, 0.8333, 0.2219], ["Ga", 0.5, 0.0, 0.2219], ["Ga", 0.6667, 0.3333, 0.2219], ["Ga", 0.8333, 0.6667, 0.2219], ["Ga", 0.8333, 0.1667, 0.2219], ["N", 0.1667, 0.6667, 0.2356], ["N", 0.3333, 1.0, 0.2356], ["N", 0.1667, 0.1667, 0.2356], ["N", 0.3333, 0.5, 0.2356], ["N", 0.5, 0.8333, 0.2356], ["N", 0.5, 0.3333, 0.2356], ["N", 0.6667, 0.6667, 0.2356], ["N", 0.8333, 1.0, 0.2356], ["N", 0.6667, 0.1667, 0.2356], ["N", 0.8333, 0.5, 0.2356], ["N", 0.0, 0.8333, 0.2356], ["N", 1.0, 0.3333, 0.2356], ["H", 0.3333, 1.0, 0.2574], ["H", 0.1667, 0.1667, 0.2574], ["H", 0.3333, 0.5, 0.2574], ["H", 0.5, 0.8333, 0.2574], ["H", 0.6667, 0.6667, 0.2574], ["H", 0.6667, 0.1667, 0.2574], ["H", 0.8333, 0.5, 0.2574], ["H", 0.0, 0.8333, 0.2574], ["H", 1.0, 0.3333, 0.2574], ["Si", 0.7676, 0.9972, 0.802], ["Si", 0.0544, 0.6045, 0.8541], ["Pr", 0.9142, 0.2228, 0.8671], ["O", 0.3967, 0.1821, 0.9637], ["O", 0.2942, 0.9723, 0.9088], ["Pr", 0.4969, 0.753, 0.6599], ["Si", 0.5963, 0.8777, 0.8911], ["O", 0.0386, 0.9089, 0.8191], ["Pr", 0.1449, 0.1618, 0.6815], ["O", 0.0318, 0.8444, 0.9228], ["O", 0.3107, 0.1476, 0.6393], ["O", 0.6874, 0.2809, 0.7826], ["O", 0.929, 0.6012, 0.8354], ["O", 0.5491, 0.9776, 0.64], ["Si", 0.893, 0.8109, 0.8039], ["O", 0.0307, 0.5001, 0.9614], ["O", 0.4183, 0.6264, 0.7078], ["O", 0.2053, 0.6847, 0.6808], ["O", 0.0003, 0.6542, 0.7315], ["O", 0.9886, 0.4768, 0.8783], ["O", 0.8814, 0.6599, 0.9624], ["Si", 0.6339, 0.1258, 0.7658], ["O", 0.1477, 0.3282, 0.8447], ["O", 0.1729, 0.5928, 0.8355], ["O", 0.1353, 0.7857, 0.6358], ["O", 0.8698, 0.0851, 0.827], ["O", 0.1527, 0.0189, 0.7108], ["O", 0.1289, 0.2812, 0.9618], ["O", 0.301, 0.3243, 0.9184], ["O", 0.1334, 0.3271, 0.638], ["O", 0.296, 0.3531, 0.7988], ["Si", 0.166, 0.67, 0.6482], ["Si", 0.8418, 0.8326, 0.6501], ["O", 0.0304, 0.5072, 0.638], ["Si", 0.0499, 0.7251, 0.7626], ["O", 0.5943, 0.2984, 0.6412], ["Si", 0.5382, 0.2302, 0.9467], ["Si", 0.489, 0.7784, 0.7246], ["O", 0.544, 0.3318, 0.9202], ["Pr", 0.2394, 0.9739, 0.862], ["O", 0.3596, 0.7974, 0.7356], ["Si", 0.294, 0.3322, 0.8334], ["O", 0.152, 0.6924, 0.9247], ["O", 0.4607, 0.0996, 0.6801], ["O", 0.0471, 0.1753, 0.7699], ["Pr", 0.3387, 0.7731, 0.7873], ["O", 0.6606, 0.5542, 0.7275], ["Pr", 0.2042, 0.1068, 0.7862], ["O", 0.3199, 0.663, 0.9629], ["O", 0.4146, 0.4664, 0.8499], ["O", 0.009, 0.3515, 0.6841], ["Pr", 0.0857, 0.3961, 0.7958], ["O", 0.3855, 0.9072, 0.8366], ["O", 0.6278, 0.9999, 0.8677], ["Pr", 0.4115, 0.445, 0.7466], ["Pr", 0.3018, 0.5557, 0.8736], ["Pr", 0.8703, 0.4843, 0.9208], ["O", 0.8748, 0.3399, 0.8243], ["Pr", 0.6926, 0.1475, 0.6805], ["O", 0.1864, 0.8795, 0.7662], ["Si", 0.4627, 0.4207, 0.9273], ["O", 0.2826, 0.5517, 0.7669], ["O", 0.4361, 0.7684, 0.8946], ["O", 0.7502, 0.083, 0.7755], ["O", 0.2957, 0.6646, 0.6326], ["O", 0.5864, 0.8997, 0.7015], ["Pr", 0.7802, 0.4337, 0.7373], ["Si", 0.7738, 0.5715, 0.8406], ["Si", 0.7193, 0.3031, 0.817], ["O", 0.4788, 0.0154, 0.7753], ["O", 0.0338, 0.211, 0.9065], ["Si", 0.1816, 0.5887, 0.9443], ["O", 0.7472, 0.3829, 0.692], ["Si", 0.6776, 0.6646, 0.8938], ["O", 0.765, 0.7188, 0.923], ["O", 0.2833, 0.1807, 0.8373], ["O", 0.6103, 0.1559, 0.8319], ["Si", 0.1848, 0.8568, 0.9295], ["O", 0.6045, 0.9105, 0.8149], ["O", 0.6841, 0.3434, 0.9633], ["O", 0.1853, 0.4748, 0.9225], ["O", 0.9117, 0.7364, 0.7746], ["O", 0.8323, 0.6887, 0.6381], ["O", 0.7918, 0.2519, 0.9131], ["O", 0.5142, 0.5542, 0.64], ["O", 0.9022, 0.9098, 0.9651], ["Si", 0.4466, 0.2115, 0.6602], ["O", 0.2091, 0.8806, 0.9635], ["Si", 0.1515, 0.3085, 0.9282], ["O", 0.4916, 0.4833, 0.9591], ["Pr", 0.1595, 0.5456, 0.7201], ["O", 0.7992, 0.7965, 0.6834], ["O", 0.6417, 0.1677, 0.7328], ["Si", 0.5517, 0.9911, 0.837], ["O", 0.674, 0.4144, 0.829], ["O", 0.7452, 0.5876, 0.8749], ["O", 0.7989, 0.1304, 0.9626], ["O", 0.0832, 0.6202, 0.7806], ["O", 0.675, 0.7937, 0.8789], ["Pr", 0.3497, 0.0239, 0.7259], ["Si", 0.7152, 0.1152, 0.9338], ["O", 0.9223, 0.089, 0.7186], ["Si", 0.8999, 0.7944, 0.9438], ["O", 0.1174, 0.7487, 0.871], ["Pr", 0.8096, 0.8414, 0.732], ["O", 0.1782, 0.3175, 0.7235], ["O", 0.6842, 0.9695, 0.9187], ["O", 0.9851, 0.9756, 0.6411], ["O", 0.5217, 0.5497, 0.9044], ["O", 0.5598, 0.0965, 0.9415], ["O", 0.377, 0.221, 0.7534], ["O", 0.4232, 0.3123, 0.6825], ["O", 0.9732, 0.3406, 0.7461], ["O", 0.7648, 0.6922, 0.8232], ["Pr", 0.6547, 0.5187, 0.6754], ["O", 0.5878, 0.7753, 0.7498], ["Si", 0.0099, 0.3524, 0.6504], ["Si", 0.0204, 0.2234, 0.7385], ["O", 0.7162, 0.8505, 0.6359], ["O", 0.8583, 0.2304, 0.638], ["O", 0.8179, 0.892, 0.7887]]}, "structure_after_r2scan": {"lattice_angstrom": [[9.567, 5.524, 0.0], [-9.567, 5.524, 0.0], [0.0, 0.0, 46.808]], "sites_fractional": [["Ga", 0.9985, 0.5028, 0.5961], ["Ga", 0.1641, 0.8347, 0.598], ["Ga", 0.9988, 0.0017, 0.6012], ["Ga", 0.1645, 0.3345, 0.5985], ["Ga", 0.3279, 0.6661, 0.5939], ["Ga", 0.3295, 0.165, 0.5998], ["Ga", 0.4994, 0.5104, 0.6025], ["Ga", 0.6723, 0.8375, 0.5976], ["Ga", 0.505, 0.9961, 0.6037], ["Ga", 0.651, 0.3274, 0.602], ["Ga", 0.8323, 0.6692, 0.5994], ["Ga", 0.8315, 0.1741, 0.5997], ["N", 0.1608, 0.6678, 0.5826], ["N", 0.3376, 0.0001, 0.5872], ["N", 0.1632, 0.1657, 0.5865], ["N", 0.3307, 0.4985, 0.5852], ["N", 0.5022, 0.8327, 0.5852], ["N", 0.4934, 0.3379, 0.5868], ["N", 0.6674, 0.6684, 0.5848], ["N", 0.8371, 0.0098, 0.5861], ["N", 0.6626, 0.1687, 0.587], ["N", 0.825, 0.4961, 0.5879], ["N", 0.998, 0.837, 0.5855], ["N", 0.9987, 0.3362, 0.5844], ["Ga", 0.1656, 0.6671, 0.5422], ["Ga", 0.3352, 0.0002, 0.545], ["Ga", 0.166, 0.1658, 0.5445], ["Ga", 0.3339, 0.4987, 0.5438], ["Ga", 0.5015, 0.835, 0.5438], ["Ga", 0.4992, 0.3347, 0.545], ["Ga", 0.666, 0.6661, 0.544], ["Ga", 0.8348, 0.0021, 0.5443], ["Ga", 0.6655, 0.1668, 0.545], ["Ga", 0.8307, 0.499, 0.5447], ["Ga", 0.9995, 0.8341, 0.5441], ["Ga", 0.9998, 0.3331, 0.5434], ["N", 0.0, 0.5, 0.5303], ["N", 0.1667, 0.8333, 0.5303], ["N", 0.0, 0.0, 0.5303], ["N", 0.1667, 0.3333, 0.5303], ["N", 0.3333, 0.6667, 0.5303], ["N", 0.3333, 0.1667, 0.5303], ["N", 0.5, 0.5, 0.5303], ["N", 0.6667, 0.8333, 0.5303], ["N", 0.5, 0.0, 0.5303], ["N", 0.6667, 0.3333, 0.5303], ["N", 0.8333, 0.6667, 0.5303], ["N", 0.8333, 0.1667, 0.5303], ["Ga", 0.0, 0.5, 0.4884], ["Ga", 0.1667, 0.8333, 0.4884], ["Ga", 0.0, 0.0, 0.4884], ["Ga", 0.1667, 0.3333, 0.4884], ["Ga", 0.3333, 0.6667, 0.4884], ["Ga", 0.3333, 0.1667, 0.4884], ["Ga", 0.5, 0.5, 0.4884], ["Ga", 0.6667, 0.8333, 0.4884], ["Ga", 0.5, 0.0, 0.4884], ["Ga", 0.6667, 0.3333, 0.4884], ["Ga", 0.8333, 0.6667, 0.4884], ["Ga", 0.8333, 0.1667, 0.4884], ["N", 0.1667, 0.6667, 0.4748], ["N", 0.3333, 1.0, 0.4748], ["N", 0.1667, 0.1667, 0.4748], ["N", 0.3333, 0.5, 0.4748], ["N", 0.5, 0.8333, 0.4748], ["N", 0.5, 0.3333, 0.4748], ["N", 0.6667, 0.6667, 0.4748], ["N", 0.8333, 1.0, 0.4748], ["N", 0.6667, 0.1667, 0.4748], ["N", 0.8333, 0.5, 0.4748], ["N", 0.0, 0.8333, 0.4748], ["N", 1.0, 0.3333, 0.4748], ["Ga", 0.1667, 0.6667, 0.433], ["Ga", 0.3333, 1.0, 0.433], ["Ga", 0.1667, 0.1667, 0.433], ["Ga", 0.3333, 0.5, 0.433], ["Ga", 0.5, 0.8333, 0.433], ["Ga", 0.5, 0.3333, 0.433], ["Ga", 0.6667, 0.6667, 0.433], ["Ga", 0.8333, 1.0, 0.433], ["Ga", 0.6667, 0.1667, 0.433], ["Ga", 0.8333, 0.5, 0.433], ["Ga", 0.0, 0.8333, 0.433], ["Ga", 1.0, 0.3333, 0.433], ["N", 0.0, 0.5, 0.4193], ["N", 0.1667, 0.8333, 0.4193], ["N", 0.0, 0.0, 0.4193], ["N", 0.1667, 0.3333, 0.4193], ["N", 0.3333, 0.6667, 0.4193], ["N", 0.3333, 0.1667, 0.4193], ["N", 0.5, 0.5, 0.4193], ["N", 0.6667, 0.8333, 0.4193], ["N", 0.5, 0.0, 0.4193], ["N", 0.6667, 0.3333, 0.4193], ["N", 0.8333, 0.6667, 0.4193], ["N", 0.8333, 0.1667, 0.4193], ["Ga", 0.0, 0.5, 0.3775], ["Ga", 0.1667, 0.8333, 0.3775], ["Ga", 0.0, 0.0, 0.3775], ["Ga", 0.1667, 0.3333, 0.3775], ["Ga", 0.3333, 0.6667, 0.3775], ["Ga", 0.3333, 0.1667, 0.3775], ["Ga", 0.5, 0.5, 0.3775], ["Ga", 0.6667, 0.8333, 0.3775], ["Ga", 0.5, 0.0, 0.3775], ["Ga", 0.6667, 0.3333, 0.3775], ["Ga", 0.8333, 0.6667, 0.3775], ["Ga", 0.8333, 0.1667, 0.3775], ["N", 0.1667, 0.6667, 0.3638], ["N", 0.3333, 1.0, 0.3638], ["N", 0.1667, 0.1667, 0.3638], ["N", 0.3333, 0.5, 0.3638], ["N", 0.5, 0.8333, 0.3638], ["N", 0.5, 0.3333, 0.3638], ["N", 0.6667, 0.6667, 0.3638], ["N", 0.8333, 1.0, 0.3638], ["N", 0.6667, 0.1667, 0.3638], ["N", 0.8333, 0.5, 0.3638], ["N", 0.0, 0.8333, 0.3638], ["N", 1.0, 0.3333, 0.3638], ["H", 0.3333, 1.0, 0.342], ["H", 0.1667, 0.1667, 0.342], ["H", 0.3333, 0.5, 0.342], ["H", 0.5, 0.8333, 0.342], ["H", 0.6667, 0.6667, 0.342], ["H", 0.6667, 0.1667, 0.342], ["H", 0.8333, 0.5, 0.342], ["H", 0.0, 0.8333, 0.342], ["H", 1.0, 0.3333, 0.342], ["Ga", 0.0034, 0.4987, 0.0009], ["Ga", 0.1743, 0.8361, 0.9999], ["Ga", 0.991, 0.9906, 0.0], ["Ga", 0.1629, 0.3255, 0.9984], ["Ga", 0.3331, 0.663, 0.9996], ["Ga", 0.3386, 0.1656, 0.0005], ["Ga", 0.4984, 0.495, 0.9982], ["Ga", 0.689, 0.8384, 0.999], ["Ga", 0.5029, 0.0, 0.0031], ["Ga", 0.6692, 0.3356, 0.0022], ["Ga", 0.8383, 0.6606, 0.0012], ["Ga", 0.8326, 0.1661, 0.9996], ["N", 0.1696, 0.6676, 0.0142], ["N", 0.3394, 0.0008, 0.0152], ["N", 0.1652, 0.1581, 0.0121], ["N", 0.3315, 0.4944, 0.0126], ["N", 0.5096, 0.8325, 0.0102], ["N", 0.5021, 0.3355, 0.0148], ["N", 0.6685, 0.6634, 0.0123], ["N", 0.8373, 0.0049, 0.0154], ["N", 0.6667, 0.1665, 0.0144], ["N", 0.8378, 0.497, 0.015], ["N", 0.0045, 0.8322, 0.0136], ["N", 0.9996, 0.33, 0.0136], ["Ga", 0.1666, 0.6669, 0.0554], ["Ga", 0.3336, 0.0004, 0.0562], ["Ga", 0.1662, 0.1654, 0.0546], ["Ga", 0.3328, 0.4983, 0.0546], ["Ga", 0.5015, 0.8325, 0.0549], ["Ga", 0.5001, 0.3342, 0.0557], ["Ga", 0.6661, 0.6655, 0.0548], ["Ga", 0.834, 0.001, 0.0562], ["Ga", 0.6673, 0.1672, 0.056], ["Ga", 0.8343, 0.4998, 0.0561], ["Ga", 0.0012, 0.8338, 0.0553], ["Ga", 0.0, 0.3327, 0.0551], ["N", 0.0, 0.5, 0.0692], ["N", 0.1667, 0.8333, 0.0692], ["N", 0.0, 0.0, 0.0692], ["N", 0.1667, 0.3333, 0.0692], ["N", 0.3333, 0.6667, 0.0692], ["N", 0.3333, 0.1667, 0.0692], ["N", 0.5, 0.5, 0.0692], ["N", 0.6667, 0.8333, 0.0692], ["N", 0.5, 0.0, 0.0692], ["N", 0.6667, 0.3333, 0.0692], ["N", 0.8333, 0.6667, 0.0692], ["N", 0.8333, 0.1667, 0.0692], ["Ga", 0.0, 0.5, 0.111], ["Ga", 0.1667, 0.8333, 0.111], ["Ga", 0.0, 0.0, 0.111], ["Ga", 0.1667, 0.3333, 0.111], ["Ga", 0.3333, 0.6667, 0.111], ["Ga", 0.3333, 0.1667, 0.111], ["Ga", 0.5, 0.5, 0.111], ["Ga", 0.6667, 0.8333, 0.111], ["Ga", 0.5, 0.0, 0.111], ["Ga", 0.6667, 0.3333, 0.111], ["Ga", 0.8333, 0.6667, 0.111], ["Ga", 0.8333, 0.1667, 0.111], ["N", 0.1667, 0.6667, 0.1246], ["N", 0.3333, 1.0, 0.1246], ["N", 0.1667, 0.1667, 0.1246], ["N", 0.3333, 0.5, 0.1246], ["N", 0.5, 0.8333, 0.1246], ["N", 0.5, 0.3333, 0.1246], ["N", 0.6667, 0.6667, 0.1246], ["N", 0.8333, 1.0, 0.1246], ["N", 0.6667, 0.1667, 0.1246], ["N", 0.8333, 0.5, 0.1246], ["N", 0.0, 0.8333, 0.1246], ["N", 1.0, 0.3333, 0.1246], ["Ga", 0.1667, 0.6667, 0.1665], ["Ga", 0.3333, 1.0, 0.1665], ["Ga", 0.1667, 0.1667, 0.1665], ["Ga", 0.3333, 0.5, 0.1665], ["Ga", 0.5, 0.8333, 0.1665], ["Ga", 0.5, 0.3333, 0.1665], ["Ga", 0.6667, 0.6667, 0.1665], ["Ga", 0.8333, 1.0, 0.1665], ["Ga", 0.6667, 0.1667, 0.1665], ["Ga", 0.8333, 0.5, 0.1665], ["Ga", 0.0, 0.8333, 0.1665], ["Ga", 1.0, 0.3333, 0.1665], ["N", 0.0, 0.5, 0.1801], ["N", 0.1667, 0.8333, 0.1801], ["N", 0.0, 0.0, 0.1801], ["N", 0.1667, 0.3333, 0.1801], ["N", 0.3333, 0.6667, 0.1801], ["N", 0.3333, 0.1667, 0.1801], ["N", 0.5, 0.5, 0.1801], ["N", 0.6667, 0.8333, 0.1801], ["N", 0.5, 0.0, 0.1801], ["N", 0.6667, 0.3333, 0.1801], ["N", 0.8333, 0.6667, 0.1801], ["N", 0.8333, 0.1667, 0.1801], ["Ga", 0.0, 0.5, 0.2219], ["Ga", 0.1667, 0.8333, 0.2219], ["Ga", 0.0, 0.0, 0.2219], ["Ga", 0.1667, 0.3333, 0.2219], ["Ga", 0.3333, 0.6667, 0.2219], ["Ga", 0.3333, 0.1667, 0.2219], ["Ga", 0.5, 0.5, 0.2219], ["Ga", 0.6667, 0.8333, 0.2219], ["Ga", 0.5, 0.0, 0.2219], ["Ga", 0.6667, 0.3333, 0.2219], ["Ga", 0.8333, 0.6667, 0.2219], ["Ga", 0.8333, 0.1667, 0.2219], ["N", 0.1667, 0.6667, 0.2356], ["N", 0.3333, 1.0, 0.2356], ["N", 0.1667, 0.1667, 0.2356], ["N", 0.3333, 0.5, 0.2356], ["N", 0.5, 0.8333, 0.2356], ["N", 0.5, 0.3333, 0.2356], ["N", 0.6667, 0.6667, 0.2356], ["N", 0.8333, 1.0, 0.2356], ["N", 0.6667, 0.1667, 0.2356], ["N", 0.8333, 0.5, 0.2356], ["N", 0.0, 0.8333, 0.2356], ["N", 1.0, 0.3333, 0.2356], ["H", 0.3333, 1.0, 0.2574], ["H", 0.1667, 0.1667, 0.2574], ["H", 0.3333, 0.5, 0.2574], ["H", 0.5, 0.8333, 0.2574], ["H", 0.6667, 0.6667, 0.2574], ["H", 0.6667, 0.1667, 0.2574], ["H", 0.8333, 0.5, 0.2574], ["H", 0.0, 0.8333, 0.2574], ["H", 1.0, 0.3333, 0.2574], ["Si", 0.7562, 0.9915, 0.8016], ["Si", 0.0313, 0.5997, 0.8563], ["Pr", 0.9015, 0.2207, 0.8662], ["O", 0.3844, 0.1853, 0.9631], ["O", 0.2767, 0.967, 0.9073], ["Pr", 0.4956, 0.7539, 0.6609], ["Si", 0.5828, 0.8721, 0.8905], ["O", 0.0285, 0.9031, 0.8184], ["Pr", 0.1483, 0.1749, 0.6816], ["O", 0.0365, 0.8739, 0.9327], ["O", 0.307, 0.1464, 0.6389], ["O", 0.6913, 0.2824, 0.781], ["O", 0.9144, 0.5914, 0.8339], ["O", 0.552, 0.9803, 0.6402], ["Si", 0.8845, 0.8069, 0.8024], ["O", 0.0144, 0.4952, 0.9614], ["O", 0.4184, 0.6298, 0.7076], ["O", 0.2104, 0.6888, 0.6804], ["O", 0.005, 0.6431, 0.7338], ["O", 0.959, 0.4663, 0.8791], ["O", 0.8659, 0.65, 0.9626], ["Si", 0.6344, 0.1284, 0.7641], ["O", 0.1308, 0.3243, 0.8444], ["O", 0.1591, 0.5932, 0.8404], ["O", 0.1339, 0.7872, 0.6355], ["O", 0.8523, 0.0751, 0.8275], ["O", 0.1475, 0.0221, 0.7101], ["O", 0.1136, 0.2742, 0.9616], ["O", 0.2949, 0.3351, 0.9193], ["O", 0.1311, 0.3274, 0.6375], ["O", 0.2829, 0.3534, 0.7993], ["Si", 0.1689, 0.6749, 0.6482], ["Si", 0.8382, 0.8322, 0.6512], ["O", 0.0348, 0.5115, 0.6375], ["Si", 0.0504, 0.7267, 0.7639], ["O", 0.5901, 0.3006, 0.641], ["Si", 0.527, 0.2283, 0.9468], ["Si", 0.4839, 0.7795, 0.7251], ["O", 0.5359, 0.3323, 0.9203], ["Pr", 0.2175, 0.9592, 0.8595], ["O", 0.3551, 0.8048, 0.7329], ["Si", 0.2762, 0.3247, 0.8338], ["O", 0.1305, 0.6901, 0.9254], ["O", 0.4588, 0.1028, 0.6802], ["O", 0.0378, 0.1748, 0.769], ["Pr", 0.3445, 0.7836, 0.7848], ["O", 0.6406, 0.5381, 0.7275], ["Pr", 0.1923, 0.1071, 0.7858], ["O", 0.3037, 0.6479, 0.9615], ["O", 0.3981, 0.4541, 0.8511], ["O", 0.0139, 0.3591, 0.684], ["Pr", 0.0851, 0.4089, 0.7958], ["O", 0.3742, 0.9088, 0.8351], ["O", 0.615, 0.9955, 0.8673], ["Pr", 0.4079, 0.4484, 0.7483], ["Pr", 0.2844, 0.5436, 0.8747], ["Pr", 0.8506, 0.4772, 0.9212], ["O", 0.8683, 0.336, 0.8238], ["Pr", 0.6918, 0.1553, 0.6805], ["O", 0.184, 0.885, 0.7653], ["Si", 0.4577, 0.425, 0.9277], ["O", 0.2777, 0.5579, 0.7659], ["O", 0.423, 0.7618, 0.893], ["O", 0.7429, 0.0748, 0.7739], ["O", 0.3009, 0.6746, 0.6321], ["O", 0.6015, 0.8993, 0.7035], ["Pr", 0.7781, 0.4375, 0.737], ["Si", 0.7595, 0.5643, 0.8381], ["Si", 0.714, 0.3, 0.8157], ["O", 0.4771, 0.0224, 0.7726], ["O", 0.0264, 0.2044, 0.9056], ["Si", 0.1629, 0.584, 0.9436], ["O", 0.7482, 0.3889, 0.6907], ["Si", 0.671, 0.6613, 0.892], ["O", 0.7773, 0.7078, 0.919], ["O", 0.2613, 0.1707, 0.8364], ["O", 0.6038, 0.1522, 0.8301], ["Si", 0.1797, 0.8606, 0.9308], ["O", 0.5902, 0.9056, 0.8139], ["O", 0.6742, 0.3401, 0.9631], ["O", 0.1599, 0.4671, 0.9216], ["O", 0.9085, 0.7359, 0.7733], ["O", 0.828, 0.6883, 0.6386], ["O", 0.7769, 0.2423, 0.914], ["O", 0.5094, 0.5595, 0.6399], ["O", 0.8473, 0.8775, 0.9683], ["Si", 0.4425, 0.2123, 0.6601], ["O", 0.2341, 0.8797, 0.9636], ["Si", 0.138, 0.3048, 0.9279], ["O", 0.4938, 0.4898, 0.9594], ["Pr", 0.1603, 0.5494, 0.7199], ["O", 0.793, 0.7944, 0.6843], ["O", 0.6481, 0.1734, 0.7312], ["Si", 0.5408, 0.9883, 0.8365], ["O", 0.6613, 0.4077, 0.8261], ["O", 0.7242, 0.5776, 0.8718], ["O", 0.7789, 0.1111, 0.9634], ["O", 0.0909, 0.6351, 0.7846], ["O", 0.6698, 0.7947, 0.8791], ["Pr", 0.3452, 0.0314, 0.7261], ["Si", 0.6992, 0.1063, 0.9344], ["O", 0.9194, 0.1074, 0.7166], ["Si", 0.8818, 0.7853, 0.9453], ["O", 0.071, 0.7395, 0.8736], ["Pr", 0.7944, 0.8736, 0.7312], ["O", 0.1778, 0.3255, 0.7235], ["O", 0.6646, 0.9605, 0.9189], ["O", 0.9812, 0.9766, 0.6418], ["O", 0.5186, 0.5542, 0.905], ["O", 0.5455, 0.0915, 0.9431], ["O", 0.3683, 0.2217, 0.7536], ["O", 0.4159, 0.3142, 0.6813], ["O", 0.9733, 0.3507, 0.7467], ["O", 0.7521, 0.6851, 0.8203], ["Pr", 0.6477, 0.5199, 0.677], ["O", 0.5691, 0.7754, 0.7528], ["Si", 0.0107, 0.3567, 0.6505], ["Si", 0.0196, 0.234, 0.7384], ["O", 0.7128, 0.8501, 0.6364], ["O", 0.8577, 0.2357, 0.6382], ["O", 0.8114, 0.8912, 0.7874]]}, "definitions": "The barrier for holes is the channel's valence edge less the insulator's, and that for electrons is the insulator's conduction edge less the channel's. By our own rule, the glass's valence edge passes over one filled level for every 20 anions, which in oxides usually puts it 0.2 to 0.7 eV under the highest, and with nitrogen can put it further. Its conduction edge passes over up to as many empty levels that are spread over fewer than ten atoms.", "run_times": ["r²SCAN and HSE06 on the channel's crystal in our DFT code (4 atoms): 11 s on 16 vCPUs (Intel Xeon).", "melt, quench and vibrations of the glass with PET-MAD, 6 runs (112 atoms): 1,250 to 3,687 s each on 4 vCPUs (AMD EPYC, Intel Xeon).", "r²SCAN relaxation of the glass in our DFT code, 6 runs (112 atoms): 266 to 708 s each on 16 vCPUs (Intel Xeon).", "levels of the glass in our DFT code, once with HSE06 and twice with dielectric-dependent PBE0, 6 runs (112 atoms): 241 to 460 s each on 16 vCPUs (AMD EPYC, Intel Xeon).", "melt and quench of the insulator on the channel with PET-MAD, 10 runs (289 atoms): 926 to 1,959 s each on 16 vCPUs (AMD EPYC, Intel Xeon).", "r²SCAN relaxation of the stack in our DFT code, 10 runs (379 atoms): 460 to 1,160 s each on 16 vCPUs (AMD EPYC, Intel Xeon)."]}